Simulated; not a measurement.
{"what": "The least recoil energy that knocks Si(OH) off a surface, as in sputtering and in the ion step of plasma atomic layer etching", "surface": "Si(100)-(2×1), with one OH and one H on each dimer, and every OH on the same side of the row", "kick": "It's given to the group Si(OH), led by its Si, along the outward normal. All its atoms get the same velocity, whereas a real collision usually hits one. Of a recoil of the Si alone, only 62% would be the motion of the group as a whole, so its threshold could be quite different.", "series": "Other records change the material, its ending, the modifier, its coverage, the kicked atoms or the angle.", "method": "Born–Oppenheimer molecular dynamics in plane-wave PAW DFT, with r²SCAN in VASP, a cutoff of 400 eV and no dipole correction. It has a shifted 2×2 mesh, Gaussian smearing of 0.08 eV, whose free energy it follows, and the PAW files H, O and Si.", "search": "The kicked atoms are given one common velocity, and the rest start still, at 0 K. Velocity Verlet moves them on VASP's forces, with no thermostat and a time step that keeps each move under about 0.1 Å. As bonds stretch, the electrons are solved again from spin-polarised starts, and a lower state is taken. A trial near the threshold then goes back to about where that state became the lower. The energy that it still gains is added to the outward motion of the kicked atoms and their ligands. A trial ends once the leading atom has turned back, or has come clear, with whatever it carries, by 2.5 Å more than the covalent radii's sum and at least 4 Å, or by 0.8 Å less once it's over the whole slab and pulled by under 0.2 eV/Å. One that does neither in 1.6 ps or 700 steps, or that nears the slab's next image, counts as not leaving. One that is clear counts as leaving if it has energy to spare. That is its kinetic energy along the normal, less the binding that remains and the numerical drift of the total energy, of which a hot molecule, or one with atoms that weren't kicked, is charged only its rise's share. The binding comes from the slab and the fragment calculated apart, each neutral and as it stands. Kicks are tried until one that takes it off and one that doesn't lie within 6%. That assumes that a stronger kick never does less, which can fail where the atom runs into others or can take them with it. Where that seemed likely, a weaker kick was tried too.", "limits": "This is one site and one direction, and counts only the first flight. What leaves is taken to be neutral, and the electrons stay in their lowest state that was found. Their total spin is free to change, which a real flight may be too quick for, and would then cost more. There are no vibrations, which would spread the threshold, and no spin–orbit coupling, which would lower it for a heavy open-shell atom. It isn't the ion energy at which sputtering begins, since an ion passes on only part of its energy, and that has to be turned outwards.", "check_against_measurements": "Three thresholds in r²SCAN were checked against electron-beam damage. A threshold's largest part is the energy to free an atom, which was checked by 24 elements' cohesive energies, without zero-point or spin–orbit terms. In r²SCAN those are a mean of 0.36 eV (6%) off, and the differences between elements 0.51 eV (25%), of which 94% have the right sign. The three thresholds meet the marks that were set beforehand, but those differences miss theirs, of 20%, so a comparison between elemental solids is rough. Si's own cohesive energy is 4.67 eV, 0.2% over its sublimation enthalpy at 298 K (CODATA, 1989). Its bonds to other elements weren't checked.", "slab": "H₂₄O₄Si₅₆, over 118 Å². The slab was cut from the bulk crystal, with 7 atomic layers and an H-capped back. The lowest 2 layers and their H are held. The best arrangements from annealing with the learned potential PET-MAD-S were at most 0.01 eV lower in DFT. Its lattice is r²SCAN+rVV10's, from our DFT code. Its free atoms were relaxed in r²SCAN in VASP, to a largest force of 0.03 eV/Å.", "threshold_in_r²SCAN": {"eV": 8.45, "between_eV": [8.222, 8.674], "found": "as the middle of those two kicks, to within 2.7%", "the_Si_leaves_just_above_it_as": "Si(OH)", "ratio_to_the_frozen_removal_energy": 1.34, "note": "After a kick of 8.222 eV, Si(OH) turns back, with any bonds to the slab stretched far or broken. It then still has 1.1 eV of sideways motion, and wasn't followed further, so it might bounce off, and a kick under this threshold remove it in the end."}, "the_kicked_atoms": {"about": "In r²SCAN, before the kick. Bonds are judged by distance, up to 1.25 times the covalent radii's sum, but none is counted between a compound's cations, and only one for an H on a non-metal. Bader's charges scatter by about 0.1 e between like atoms, and divide a bond between the host's own atoms unreliably.", "kicked_mass_Da": 45.1, "depth_of_the_Si_under_the_highest_atom_Å": 2.04, "bonds_to_the_rest_Å": {"Si–Si": [2.35, 2.36, 2.42]}, "bonds_within_the_group_Å": {"Si–O": [1.67], "O–H": [0.96]}, "Bader_charges_e": {"the_kicked_Si": 0.89, "the_whole_group": 0.08, "mean_of_the_atoms_that_hold_it": {"Si": 0.19}}, "the_slab's_gap_on_these_k_points_eV": 1.58}, "frozen_removal_energy": {"about": "The energy to take the kicked atoms far away with every atom frozen, theirs and the slab's, as single points on the r²SCAN structure. The slab and the free atoms are each neutral, and each the lowest that a few starting spins led to. The other methods start from r²SCAN's electronic states, and only rVV10 has long-range dispersion. Nothing relaxes, so it's more than a desorption energy.", "eV": {"r²SCAN": 6.32, "r²SCAN+rVV10": 6.52, "PBEsol": 6.3, "RPBE": 5.57, "HSE06": 6.4}, "the_methods": "agree that it costs energy", "spread_eV": 0.94, "spread_%_of_r²SCAN's": 14.9, "moments_in_r²SCAN_μB": {"free Si(OH)": 1, "the slab that is left": 1.0}}, "trials_in_r²SCAN": [{"kick_eV": 8.222, "outcome": "the Si turned back, while still moving fast sideways", "after_fs": 200, "steps_calculated": 142, "highest_rise_of_the_group's_centre_Å": 3.77, "gained_by_changes_of_spin_state_eV": 0.03, "drift_of_the_total_energy_%_of_the_kick": 1.2}, {"kick_eV": 8.674, "outcome": "Si(OH) leaves", "after_fs": 146, "steps_calculated": 107, "highest_rise_of_the_group's_centre_Å": 4.31, "kinetic_energy_along_the_normal_eV": 0.61, "binding_that_remains_eV": 0.13, "spare_eV": 0.4, "gained_by_changes_of_spin_state_eV": 0.06, "drift_of_the_total_energy_%_of_the_kick": 1.9}, {"kick_eV": 9.151, "outcome": "Si(OH) leaves", "after_fs": 127, "steps_calculated": 94, "highest_rise_of_the_group's_centre_Å": 4.36, "drift_of_the_total_energy_%_of_the_kick": 1.7}], "the_slowest_flight_that_left": {"about": "In r²SCAN, after the kick of 8.674 eV. The rise, the kinetic energy and the pull are along the normal, for the centre of mass of the kicked atoms with any ligands that hung on them, less any that have broken away. Their moment is that within the PAW spheres, which hold only part of it.", "columns": ["fs", "rise_Å", "kinetic_energy_eV", "the_cell's_potential_energy_eV", "pull_back_eV_per_Å", "moment_μB"], "rows": [[8.67, 0.52, 7.68, 0.99, 3.49, 0.0], [19.17, 1.07, 5.33, 3.08, 4.59, 0.0], [29.67, 1.52, 3.53, 4.66, 2.98, 0.01], [43.17, 2.0, 2.5, 5.52, 1.48, 0.02], [59.67, 2.51, 1.93, 5.69, 1.04, 0.0], [79.17, 3.02, 1.38, 6.18, 0.99, 0.0], [101.46, 3.52, 0.98, 6.67, 0.67, 0.16], [127.64, 4.01, 0.7, 7.02, 0.48, 0.2]], "hardest_pull_eV_per_Å": 4.62, "at_a_rise_of_Å": 1.14, "as_Si(OH)_comes_clear": {"angle_from_the_normal_deg": 43, "kinetic_energy_of_its_sideways_motion_eV": 0.53, "kinetic_energy_of_its_rotation_and_vibration_eV": 0.13, "kinetic_energy_of_the_slab_eV": 0.55, "largest_move_of_an_atom_of_the_slab_Å": 1.19}}, "tests_of_the_method": {"The frozen removal energy in r²SCAN on a Γ-centred 3×3 mesh": {"eV": 6.32, "difference_eV": 0.0, "difference_%": -0.1}}, "structure": {"about": "In Å, with atoms counted from 0.", "cell": [[10.872, 0.0, 0.0], [0.0, 10.872, 0.0], [0.0, 0.0, 25.0]], "symbols": ["Si", "Si", "Si", "Si", "Si", "Si", "Si", "Si", "Si", "Si", "Si", "Si", "Si", "Si", "Si", "Si", "Si", "Si", "Si", "Si", "Si", "Si", "Si", "Si", "Si", "Si", "Si", "Si", "Si", "Si", "Si", "Si", "Si", "Si", "Si", "Si", "Si", "Si", "Si", "Si", "Si", "Si", "Si", "Si", "Si", "Si", "Si", "Si", "Si", "Si", "Si", "Si", "Si", "Si", "Si", "Si", "H", "H", "H", "H", "H", "H", "H", "H", "H", "H", "H", "H", "H", "H", "H", "H", "O", "H", "O", "H", "H", "H", "H", "H", "O", "H", "O", "H"], "positions": [[5.436, 5.436, 2.928], [8.154, 8.154, 2.928], [5.436, 0.0, 2.928], [8.154, 2.718, 2.928], [0.0, 5.436, 2.928], [2.718, 8.154, 2.928], [0.0, 0.0, 2.928], [2.718, 2.718, 2.928], [9.513, 6.795, 4.287], [1.359, 9.513, 4.287], [9.513, 1.359, 4.287], [1.359, 4.077, 4.287], [4.077, 6.795, 4.287], [6.795, 9.513, 4.287], [4.077, 1.359, 4.287], [6.795, 4.077, 4.287], [8.175, 5.414, 5.643], [0.021, 8.132, 5.643], [8.131, 0.022, 5.643], [10.85, 2.74, 5.643], [2.696, 5.458, 5.643], [5.414, 8.176, 5.643], [2.739, 10.85, 5.643], [5.457, 2.697, 5.643], [1.36, 6.796, 7.08], [4.077, 9.513, 7.08], [1.357, 1.358, 6.922], [4.076, 4.077, 6.923], [6.793, 6.794, 6.922], [9.512, 9.512, 6.922], [6.795, 1.36, 7.08], [9.513, 4.077, 7.08], [0.004, 5.433, 8.478], [2.722, 8.152, 8.48], [0.008, 10.861, 8.244], [2.728, 2.705, 8.24], [5.444, 5.426, 8.244], [8.164, 8.141, 8.239], [5.44, 10.869, 8.478], [8.158, 2.716, 8.48], [4.148, 6.715, 9.726], [6.867, 9.43, 9.715], [4.014, 1.424, 9.732], [6.73, 4.144, 9.733], [9.449, 6.86, 9.732], [1.294, 9.579, 9.734], [9.584, 1.279, 9.725], [1.432, 3.995, 9.716], [3.212, 4.921, 10.944], [5.936, 7.643, 10.945], [2.218, 0.503, 10.943], [4.936, 3.22, 10.942], [7.655, 5.938, 10.943], [10.37, 8.656, 10.942], [8.646, 10.357, 10.943], [0.499, 2.209, 10.945], [4.63, 4.63, 2.006], [6.242, 6.242, 2.006], [7.348, 7.348, 2.006], [8.959, 8.959, 2.006], [4.632, 10.068, 2.0], [6.239, 0.804, 2.0], [7.35, 1.914, 2.0], [8.957, 3.522, 2.0], [0.804, 6.239, 2.0], [10.068, 4.632, 2.0], [3.522, 8.957, 2.0], [1.914, 7.35, 2.0], [0.806, 0.806, 2.006], [10.066, 10.066, 2.006], [1.912, 1.912, 2.006], [3.524, 3.524, 2.006], [2.675, 5.298, 12.476], [3.212, 5.922, 12.981], [5.418, 8.042, 12.477], [5.959, 8.68, 12.959], [2.583, 0.138, 12.344], [5.298, 2.855, 12.344], [8.021, 5.572, 12.343], [10.731, 8.29, 12.344], [8.107, 10.734, 12.474], [8.642, 0.486, 12.98], [10.852, 2.609, 12.477], [0.522, 3.246, 12.96]], "held_atoms": [0, 1, 2, 3, 4, 5, 6, 7, 8, 9, 10, 11, 12, 13, 14, 15, 56, 57, 58, 59, 60, 61, 62, 63, 64, 65, 66, 67, 68, 69, 70, 71], "kicked_atoms": [48, 72, 73], "direction_of_the_kick": [0, 0, 1], "moves_of_over_0.2_Å_by_the_end_of_the_trial_at_8.674_eV": {"Si 35": [0.1, 0.11, 0.27], "Si 36": [-0.11, -0.11, 0.25], "Si 38": [-0.04, 0.06, 0.19], "Si 40": [-0.38, -0.22, 0.12], "Si 42": [0.11, 0.05, 0.33], "Si 43": [-0.04, -0.12, 0.31], "Si 47": [0.22, 0.4, 0.14], "Si 48": [0.33, -0.35, 4.47], "Si 49": [-0.2, -0.13, 0.1], "Si 51": [0.34, -0.33, 0.63], "Si 55": [0.09, 0.18, 0.05], "O 72": [1.92, -1.45, 4.05], "H 73": [2.0, -1.45, 3.97], "O 74": [0.17, 0.0, 0.15], "H 75": [0.04, 0.22, -0.16], "H 76": [-0.22, 0.07, 0.15], "H 77": [0.85, -0.84, 0.08], "H 78": [-0.08, 0.19, 0.14], "H 83": [-0.36, -0.12, 0.19]}}, "run_times": ["r²SCAN relaxation in VASP (84 atoms): 361 s on 32 vCPUs (AMD EPYC).", "single point in VASP (r²SCAN), 7 runs (81 to 84 atoms): 71 to 936 s each on 32 vCPUs (AMD EPYC, Intel Xeon).", "single points of a free atom or molecule in VASP, in several spin states (r²SCAN), 4 runs (3 atoms): 40 to 67 s each on 16 vCPUs (AMD EPYC, Intel Xeon).", "a leg of a r²SCAN trajectory in VASP, 12 runs (84 atoms): 2,085 to 4,729 s each on 32 vCPUs (AMD EPYC, Intel Xeon).", "single points in VASP (r²SCAN, r²SCAN+rVV10, PBEsol, RPBE), 2 runs (81 to 84 atoms): 154 to 418 s each on 32 vCPUs (AMD EPYC).", "single points of a free atom or molecule in VASP, in several spin states (r²SCAN, r²SCAN+rVV10, PBEsol, RPBE) (3 atoms): 50 s on 16 vCPUs (AMD EPYC).", "r²SCAN single point in VASP, with Bader's charges by critic2 (84 atoms): 94 s on 32 vCPUs (AMD EPYC).", "single points in VASP (r²SCAN, HSE06), 2 runs (81 to 84 atoms): 772 to 1,698 s each on 32 vCPUs (AMD EPYC).", "single points of a free atom or molecule in VASP, in several spin states (r²SCAN, HSE06) (3 atoms): 62 s on 16 vCPUs (AMD EPYC)."]}